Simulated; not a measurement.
{"formula": "RhGe", "space_group": "Pnma", "property": "surface energy and work function", "of": {"face": "(0 1 1)", "termination": "Ge, with Rh at 0.80 Å beneath it as cut"}, "method": {"name": "r²SCAN on a slab", "program": "dft", "known_error": "In our r²SCAN tests, work functions were 0.2 eV too low on average and up to 0.7 (37 faces of 16 crystals), and five elements' mean surface energies within 21% of measurement; compounds' are untested."}, "notes": ["The surface stress is rough: in our test on one face of a metal, it went from 0.8 to 1.9 N/m with the mesh and the thickness.", "The cut breaks 19.6 Rh–Ge (2.49 to 2.55 Å) and 4.9 Rh–Rh (3.10 Å) bonds per nm², for the two new faces together.", "The slab is bare and stoichiometric. A learned potential (PET-OMat) chose its cut and starting positions, from which r²SCAN relaxed it. A reconstruction may have been missed, and no other thickness was tried."], "structure": {"cell": {"a": 5.654, "b": 3.334, "c": 6.412}, "sites": [["Rh", "4c", 0.0043, 0.25, 0.204], ["Ge", "4c", 0.1925, 0.25, 0.5664]], "relaxed_in": "r²SCAN", "starting_structure": "a measured one from the Crystallography Open Database", "slab": {"atoms": 32, "thickness_A": 11.8, "surface_cell": {"a": 5.65, "b": 7.23, "gamma": 90.0}}}, "values": {"surface_energy_J_per_m2": 1.34, "work_function_eV": 4.57, "tensile_surface_stress_averaged_over_directions_N_per_m": -0.2, "outer_atoms_move_out_from_slab_middle_A": {"Ge": -0.25}}, "ground_state": {"method": "r²SCAN", "program": "dft", "energy_above_hull_meV_per_atom": 0, "magnetic_order": "none"}, "run_times": {"this_property": ["The learned potential PET-OMat, first guess at the structure, which DFT may not use (8 atoms): 9 s on 4 vCPUs (AMD EPYC).", "The learned potential PET-OMat, screening and relaxations of candidate slabs, 3 runs (at most 112 atoms): from 37 s (1 face) to 2.3 min (13 faces) on 16 vCPUs, summing to 3.6 min.", "r²SCAN relaxation in a fixed cell (32 atoms, 35 k-points, cell with vacuum, 4 steps): 53 s on 4 vCPUs (AMD EPYC 9R45).", "r²SCAN single point, 3 runs: from 58 s (8 atoms, 1,760 k-points) to 94 s (32 atoms, 80 k-points, cell with vacuum) on 4 vCPUs, summing to 3.5 min.", "r²SCAN relaxation in a fixed cell, 2 runs (cell with vacuum): 15 s (16 atoms, 77 k-points, 5 steps) and 26 s (24 atoms, 55 k-points, 4 steps) on 16 vCPUs (AMD EPYC).", "r²SCAN single point, 3 runs: from 14 s (8 atoms, 1,870 k-points) to 32 s (24 atoms, 119 k-points, cell with vacuum) on 16 vCPUs (AMD EPYC), summing to 67 s.", "Together these used 1.7 vCPU-hours.", "These runs were for 3 cuts of its faces together."]}}